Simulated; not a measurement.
{"formula": "Ba3Zn4", "space_group": "Cmcm", "property": "plasma frequency and Fermi velocity", "method": {"name": "r²SCAN", "program": "The DFT code and BoltzTraP2 26.3.1", "known_error": "In our tests on 28 metals, its plasma frequencies missed the measured ones by 13% in the median and were mostly too high, most of all in the magnets Fe and FeSn, at 1.7 and 2.6 times the measured."}, "notes": ["BoltzTraP2 interpolated the bands from 592 irreducible k-points. The sums over the Fermi surface are at 300 K, without spin–orbit coupling. The plasma frequency is Drude's, unscreened. All electrons are taken to have one mean free path λ, which isn't calculated. Correlations that make electrons heavier are left out."], "values": {"plasma_frequency_eV": 2.4, "rms_fermi_velocity_1e5_m_per_s": 3.15, "resistivity_times_mean_free_path_1e-16_ohm_m2": 28.4, "lowest_plasma_frequency_eV": 2.15, "highest_plasma_frequency_eV": 2.81, "resistivity_times_mean_free_path_along_best_axis_1e-16_ohm_m2": 22.0, "resistivity_times_mean_free_path_along_worst_axis_1e-16_ohm_m2": 35.9}, "structure": {"cell": {"a": 4.555, "b": 12.241, "c": 15.533}, "sites": [["Ba", "4c", 0, 0.0159, 0.25], ["Ba", "8f", 0, 0.2577, 0.6023], ["Zn", "4a", 0, 0, 0], ["Zn", "4c", 0, 0.3161, 0.25], ["Zn", "8f", 0, 0.4515, 0.073]], "relaxed_in": "r²SCAN", "starting_structure": "a calculated one from the Alexandria database"}, "ground_state": {"method": "r²SCAN", "program": "dft", "energy_above_hull_meV_per_atom": 36, "magnetic_order": "none"}, "notes_on_the_results": {"notes": ["The plasma frequency is 2.81 eV along a, 2.18 along b and 2.15 along c, with a root mean square of 2.40. On their own k-mesh, these sums have 0.69 states per eV and atom at the Fermi level.", "The resistivity times λ is 22.0 × 10⁻¹⁶ Ω m² along a, 30.8 along b and 35.9 along c, with a harmonic mean of 28.4."]}, "run_times": {"this_property": ["r²SCAN single point with band energies, 7 runs (14 atoms, 120 k-points): from 13 s (bands at 42 k-points) to 47 s (bands at 592 k-points) on 16 vCPUs (AMD EPYC), summing to 3.6 min.", "BoltzTraP2, band interpolation and Boltzmann transport, 4 runs (14 atoms, 8 bands): from 2 s (42 irreducible k-points) to 4 s (592 irreducible k-points) on 4 vCPUs (AMD EPYC), summing to 11 s.", "Together these used 59 vCPU-minutes."]}}